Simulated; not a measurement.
{"formula": "La2MnFeO6", "space_group": "C2/m", "property": "relaxed structure and formation energy", "method": {"name": "r²SCAN+U (U = 1.7 eV on Mn and 2.5 eV on Fe)", "program": "dft", "known_error": "On oxides and halides with a U in our tests, it missed measured formation enthalpies by 0.03 eV per atom and volumes by 1% on average. Its competing phases and elements may have used any of our builds. Put on one zero, their energies agreed within 0.13 meV per atom in nine of ten, but about one magnetic run in fifty ended in another state."}, "notes": ["A learned potential took the relaxation's first steps, and DFT finished it. No distortion of lower symmetry was looked for, except any that an order of spins or orbitals brings, so the crystal may be unstable against one.", "The hull is built from a list of measured and predicted phases of these elements, in the same method. Most of those were relaxed by a learned potential and then loosely by DFT, which in a few left the potential's cell as it was.", "The energies of the metals with a U, and of O₂, F₂ and Cl₂, each have a shift that is fitted to measured formation enthalpies.", "A label such as O1 counts that element's sites, in the structure's order.", "The formation energy is relative to double hcp La, Mn's fitted energy, Fe's fitted energy and O₂'s fitted energy.", "Our list of phases has no other structure of this formula, so none was compared.", "Its gap is called direct or indirect in the zone of the magnetic cell, which is twice as large as the crystal's primitive cell and folds its bands.", "In our tests on oxides, the gap in r²SCAN with a U missed measured ones by 0.5 eV on average, and was about as often too wide as too narrow.", "r²SCAN+U can choose the wrong magnetic order, or give one to a crystal that really has none.", "With a U, an order of the d orbitals can distort a crystal far more than it really does."], "caution": "Some of these results are doubtful; see the notes after them.", "structure": {"cell": {"a": 9.722, "b": 5.462, "c": 5.528, "beta": 123.5}, "sites": [["La", "4i", 0.2524, 0, 0.7612], ["Mn", "2a", 0, 0, 0], ["Fe", "2d", 0, 0.5, 0.5], ["O", "4i", 0.2619, 0, 0.346], ["O", "8j", 0.0465, 0.2461, 0.8026]], "relaxed_in": "r²SCAN+U (U = 1.7 eV on Mn and 2.5 eV on Fe)", "before_relaxation": {"source": "a calculated one from the Open Quantum Materials Database", "space_group": "R-3", "cell": {"a": 5.59, "c": 13.319}, "sites": [["La", "6c", 0, 0, 0.2504], ["Mn", "3a", 0, 0, 0], ["Fe", "3b", 0, 0, 0.5], ["O", "18f", 0.0046, 0.4302, 0.2493]]}}, "values": {"formation_energy_eV_per_atom": -2.908, "energy_above_hull_meV_per_atom": 21, "band_gap_eV": 1.25, "gap_is_direct": false, "least_direct_gap_eV": 1.42, "density_g_per_cm3": 6.57, "volume_Å3_per_atom": 12.24, "magnetic_order": "antiferromagnetic", "kind_of_order_is_decided_in_this_method": true, "net_moment_μB_per_formula_unit": 0.0, "dimensions_of_bonding": 3, "is_polar": false, "nearest_neighbours_Å": {"Mn–O": 1.94, "Fe–O": 1.98, "La–O": 2.35}, "neighbours": {"La": "12 O at 2.35 to 3.18 Å [distorted LaO₁₂ cuboctahedron]", "Mn": "6 O (4 at 1.94 and 2 at 2.18 Å) [MnO₆ octahedron, uneven bonds]", "Fe": "6 O (2 at 1.98 and 4 at 2.02 Å) [FeO₆ octahedron, angles 87 to 93°]", "O1": "1 Fe at 1.98 Å, 1 Mn at 2.18 Å and 3 La (1 at 2.35 and 2 at 2.78 Å)", "O2": "1 Mn at 1.94 Å, 1 Fe at 2.02 Å (Mn–O–Fe 158°) and 4 La (2 at 2.52, 1 at 3.07 and 1 at 3.16 Å)"}, "shortest_distances_of_other_pairs_Å": {"La–Mn": 3.37, "La–Fe": 3.41, "La–La": 3.82, "Mn–Fe": 3.89}, "lowest_mixture_of_other_formulas": [{"formula": "LaFeO3", "space_group": "Pnma", "share_of_atoms": 0.5, "formation_energy_eV_per_atom": -2.848, "structure_is_from": "the Materials Project"}, {"formula": "LaMnO3", "space_group": "Pnma", "share_of_atoms": 0.5, "formation_energy_eV_per_atom": -3.01, "structure_is_from": "the Materials Project"}], "energy_above_that_mixture_meV_per_atom": 21}, "notes_on_the_results": {"notes": ["The crystal's relaxation began in space group R-3 with 10 atoms in the primitive cell, and didn't keep that symmetry.", "Through its 12 O, La shares faces with 6 La, 4 Mn and 4 Fe, and corners with 12 La. Through its 6 O, Mn shares faces with 8 La, and corners with 6 Fe. Through its 6 O, Fe shares faces with 8 La, and corners with 6 Mn.", "Occupations of the d shells' natural orbitals, out of 1 for each spin, with U = 2.5 eV on Fe and 1.7 eV on Mn: Mn, majority 0.99 × 3, 0.97, 0.49 and minority 0.23, 0.16, 0.09, 0.07 × 2; Fe, majority 1.00 × 3, 0.98 × 2 and minority 0.30, 0.23, 0.11, 0.10, 0.09.", "The electrons with a U may settle in several states, and this is the lowest that a search found in this cell. The orbitals with a U have less symmetry than the starting structure, and the atoms were free to follow."]}, "run_times": {"relaxation_and_ground_state": ["The learned potential PET-OMat, first guess at the structure, which DFT may not use (10 atoms): 9 s on 4 vCPUs (Intel Xeon).", "r²SCAN+U single point, 19 runs (spin-polarised): from 10 s to 33 s (both of those: 10 atoms, 80 k-points) on 4 vCPUs, summing to 6.3 min.", "r²SCAN+U single point, 22 runs (spin-polarised): from 8 s (10 atoms, 144 k-points, light settings) to 41 s (20 atoms, 240 k-points) on 16 vCPUs, summing to 7.3 min.", "r²SCAN+U search for the lowest filling of the orbitals, 3 runs (spin-polarised, light settings): from 22 s to 2.6 min (both of those: 10 atoms, 3×3×3 k-mesh) on 4 vCPUs, summing to 3.4 min.", "r²SCAN+U relaxation, 12 runs (spin-polarised): from 14 s (10 atoms, 7×7×7 k-mesh, 6 steps) to 1.7 min (20 atoms, 168 k-points, 8 steps) on 16 vCPUs, summing to 7.0 min.", "r²SCAN+U single point, 2 runs (spin-polarised, light settings): 11 s (20 atoms, 81 k-points) and 60 s (40 atoms, 54 k-points) on 16 vCPUs (AMD EPYC).", "r²SCAN+U single point with band energies, 2 runs (20 atoms, 150 k-points, spin-polarised): 20 s (bands at 36 k-points) and 41 s (bands at 92 k-points) on 16 vCPUs (AMD EPYC).", "Together these used 5.0 vCPU-hours."]}}